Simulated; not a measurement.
{"formula": "Ba3Nb2S9", "space_group": "P2_1/c", "property": "relaxed structure and formation energy", "method": {"name": "r²SCAN+rVV10", "program": "dft"}, "notes": ["A learned potential took the relaxation's first steps, and DFT finished it. No distortion of lower symmetry was looked for, except any that an order of spins or orbitals brings, so the crystal may be unstable against one.", "The hull is built from a list of measured and predicted phases of these elements, in the same method. Most of those were relaxed by a learned potential and then loosely by DFT, which in a few left the potential's cell as it was.", "In our tests the cohesive energies of 22 transition metals missed by 0.4 eV per atom on average, and a compound carries its elements' errors in proportion.", "A label such as Ba1 counts that element's sites, in the structure's order.", "The formation energy is relative to bcc Ba, bcc Nb and orthorhombic S₈.", "Our list of phases has no other structure of this formula, so none was compared.", "The gap in r²SCAN+rVV10 is typically 20 to 30% too narrow, by our tests."], "values": {"formation_energy_eV_per_atom": -1.677, "energy_above_hull_meV_per_atom": 0, "cohesive_energy_eV_per_atom": 5.1, "band_gap_eV": 1.73, "gap_is_direct": true, "least_direct_gap_eV": 1.73, "density_g_per_cm3": 4.16, "volume_Å3_per_atom": 25.29, "magnetic_order": "none", "dimensions_of_bonding": 3, "is_polar": false, "nearest_neighbours_Å": {"S–S": 2.12, "Nb–S": 2.25, "Ba–S": 3.16}, "neighbours": {"Ba1": "11 S at 3.17 to 3.94 Å [1 more S at 4.21 Å]", "Ba2": "12 S at 3.16 to 3.91 Å [distorted BaS₁₂ anticuboctahedron]", "Ba3": "10 S at 3.17 to 3.90 Å and 2 Nb at 3.91 and 3.98 Å [1 more S at 4.16 Å]", "Nb1": "6 S at 2.25 to 2.73 Å", "Nb2": "6 S (4 at 2.28 to 2.41 and 2 at 2.73 to 3.02 Å) [NbS₆ octahedron, uneven bonds, angles 73 to 102°]", "S1 and S8": "2 Nb (1 at 2.34 to 2.41 and 1 at 2.73 to 3.02 Å) and 4 Ba at 3.18 to 3.90 Å", "S2 and S9": "1 Nb at 2.29 to 2.31 Å and 4 Ba at 3.19 to 3.71 Å", "S3": "1 Nb at 2.34 Å and 3 Ba (1 at 3.16, 1 at 3.17 and 1 at 3.48 Å)", "S4": "1 Nb at 2.28 Å and 4 Ba (3 at 3.17 to 3.51 and 1 at 3.94 Å)", "S5": "1 S at 2.12 Å, 2 Nb at 2.61 and 2.73 Å and 4 Ba (2 at 3.51, 1 at 3.60 and 1 at 3.70 Å)", "S6": "1 Nb at 2.25 Å and 4 Ba (2 at 3.27 to 3.29 and 2 at 3.90 to 3.91 Å)", "S7": "1 S at 2.12 Å, 1 Nb at 2.51 Å (S–S–Nb 68°) and 2 Ba at 3.19 and 3.23 Å"}, "shortest_distances_of_other_pairs_Å": {"Nb–Nb": 3.47}, "lowest_mixture_of_other_formulas": [{"formula": "Ba8Nb7S24", "space_group": "P2_1/c", "share_of_atoms": 0.796, "formation_energy_eV_per_atom": -1.746, "structure_is_from": "the Materials Project"}, {"formula": "BaS3", "space_group": "P-42_1m", "share_of_atoms": 0.204, "formation_energy_eV_per_atom": -1.321, "structure_is_from": "the Materials Project"}], "energy_above_that_mixture_meV_per_atom": -18}, "structure": {"cell": {"a": 7.088, "b": 11.865, "c": 16.986, "beta": 97.5}, "sites": [["Ba", "4e", 0.2399, 0.0638, 0.4186], ["Ba", "4e", 0.2371, 0.7466, 0.7454], ["Ba", "4e", 0.2391, 0.0903, 0.0878], ["Nb", "4e", 0.2159, 0.0575, 0.8537], ["Nb", "4e", 0.2734, 0.0744, 0.654], ["S", "4e", 0.0073, 0.021, 0.2447], ["S", "4e", -0.0064, 0.6569, 0.5795], ["S", "4e", 0.0079, 0.1886, 0.6172], ["S", "4e", 0.204, 0.5807, 0.0761], ["S", "4e", 0.2744, 0.2347, 0.7695], ["S", "4e", 0.3152, 0.5788, 0.4419], ["S", "4e", 0.461, 0.2105, 0.8761], ["S", "4e", 0.4791, 0.5126, 0.2608], ["S", "4e", 0.4902, 0.1625, 0.586]], "relaxed_in": "r²SCAN+rVV10", "before_relaxation": {"source": "a guess, made by putting other elements into another crystal's structure, and relaxing or resizing it with learned potentials", "space_group": "P2_1/c", "cell": {"a": 7.174, "b": 11.975, "c": 17.109, "beta": 97.17}, "sites": [["Ba", "4e", 0.2383, 0.0581, 0.4181], ["Ba", "4e", 0.2382, 0.7469, 0.7456], ["Ba", "4e", 0.2396, 0.0955, 0.0897], ["Nb", "4e", 0.2138, 0.0581, 0.8544], ["Nb", "4e", 0.2733, 0.0694, 0.6542], ["S", "4e", 0.0002, 0.0243, 0.2444], ["S", "4e", 0.0029, 0.6475, 0.5792], ["S", "4e", 0.0099, 0.1835, 0.6178], ["S", "4e", 0.2034, 0.5834, 0.0759], ["S", "4e", 0.2623, 0.2303, 0.7671], ["S", "4e", 0.3218, 0.5741, 0.4425], ["S", "4e", 0.4484, 0.2132, 0.8732], ["S", "4e", 0.4798, 0.5146, 0.2595], ["S", "4e", 0.4876, 0.1601, 0.5871]]}}, "notes_on_the_results": {"notes": ["Through its 11 S, Ba1 shares faces with 5 Ba and 3 Nb, edges with 2 Ba and 1 Nb, and corners with 7 Ba and 3 Nb. Through its 12 S, Ba2 shares faces with 6 Ba and 6 Nb, and corners with 10 Ba. Through its 10 S, Ba3 shares faces with 5 Ba and 2 Nb, edges with 2 Ba and 2 Nb, and corners with 7 Ba and 3 Nb. Through its 6 S, Nb1 shares faces with 5 Ba and 1 Nb, edges with 2 Ba, and corners with 3 Ba. Through its 6 S, Nb2 shares faces with 6 Ba and 1 Nb, an edge with 1 Ba, and corners with 3 Ba.", "The relaxed crystal is itself among the listed phases, one built by analogy with a form of Ba₃Nb₂Se₉.", "No moments survive from a start with parallel spins.", "The band gap is direct, at Γ."], "on_the_method": {"known_error": "On compounds with a large volume per atom in our tests, it missed measured formation enthalpies by 0.06 eV per atom and volumes by 1.7% on average. Its competing phases and elements may have used any of our builds. Put on one zero, their energies agreed within 0.13 meV per atom in nine of ten, but about one magnetic run in fifty ended in another state."}}, "run_times": {"relaxation_and_ground_state": ["The learned potential PET-MAD, first guess at the structure, which DFT may not use (56 atoms): 16 s on 4 vCPUs (AMD EPYC).", "r²SCAN+rVV10 single point, 2 runs (56 atoms): 25 s (8 k-points, spin-polarised) and 31 s (36 k-points) on 16 vCPUs (AMD EPYC).", "r²SCAN+rVV10 relaxation (56 atoms, 8 k-points, 10 steps): 41 s on 16 vCPUs (AMD EPYC).", "r²SCAN+rVV10 single point with band energies, 2 runs (56 atoms, 8 k-points): 29 s (bands at 5 k-points) and 38 s (bands at 33 k-points) on 16 vCPUs (AMD EPYC).", "Together these used 45 vCPU-minutes."]}}